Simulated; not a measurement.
{"formula": "Tl3MgCd2F9", "space_group": "P-3m1", "property": "Bader charges", "method": {"name": "r²SCAN, with Bader's analysis of the density", "program": "our DFT code", "known_error": "In our tests on over 100 crystals, our DFT code's and VASP's mean charges of an element differed by 0.01 e in the median, and by about 0.3 e at most, in perchlorates, where our DFT code's match a calculation with all the electrons."}, "notes": ["A Bader charge is not an oxidation state: in a salt it's usually smaller, and in an alloy it also counts how the atoms share the space.", "Our own script averages the atoms' charges, and gives any maximum of the density on a bond between two like atoms of a non-metal or metalloid to those atoms.", "The values leave out spin–orbit coupling.", "The remaining notes are on the crystal's structure and ground state.", "Without spin–orbit coupling, the gap in r²SCAN of a halide of Tl or Pb is typically about 10% too narrow.", "With spin–orbit coupling a gap in r²SCAN is usually too narrow, so it needn't be nearer the real one than the gap without."], "structure": {"cell": {"a": 6.057, "c": 7.425}, "sites": [["Tl", "1a", 0, 0, 0], ["Tl", "2d", "1/3", "2/3", 0.3269], ["Mg", "1b", 0, 0, 0.5], ["Cd", "2d", "1/3", "2/3", 0.8164], ["F", "3e", 0.5, 0, 0], ["F", "6i", 0.1558, 0.8442, 0.6542]], "relaxed_in": "r²SCAN", "starting_structure": "a calculated one from the Alexandria database"}, "values": {"mean_charges_e": {"Tl": 0.88, "Mg": 1.8, "Cd": 1.49, "F": -0.83}, "mean_basin_volumes_Å3": {"Tl": 26.5, "Mg": 4.5, "Cd": 13.4, "F": 13.9}}, "ground_state": {"method": "r²SCAN", "program": "our DFT code", "energy_above_hull_meV_per_atom": 0, "magnetic_order": "none"}, "run_times": {"this_property": ["Our DFT code, r²SCAN single point with Bader charges (15 atoms, 144 k-points): 16 s on 4 vCPUs (Intel Xeon)."]}}